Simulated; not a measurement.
{"formula": "Cs3Rb2AgCl6", "space_group": "C2/m", "property": "refractive index and optical absorption", "method": {"name": "r²SCAN+rVV10 by independent particles, moved to HSE06's gap, without excitons, local fields, phonons or spin–orbit coupling", "program": "dft", "known_error": "In our tests on 54 crystals with direct gaps over 1.2 eV, it missed the refractive index measured below the gap by 3% on average, while Abbe numbers were about a quarter too high, and absorption near the edge was often only half the measured."}, "notes": ["The onsets rest on HSE06's gap, which is too narrow in such halides, and leave out excitons, which lower a real edge and so take back part of that error. In our tests on five, that gap lay from 1.5 eV under the measured edge of absorption to 0.3 above it.", "The remaining notes are on the crystal's structure and ground state.", "r²SCAN+rVV10 puts Cu's and Ag's filled d levels too high, so such a compound's gap is typically 1 to 2 eV too narrow, and can close."], "caution": "The crystal's structure or ground state is in some doubt; see the notes after the results.", "structure": {"cell": {"a": 7.991, "b": 13.648, "c": 8.069, "beta": 109.34}, "sites": [["Cs", "2a", 0, 0, 0], ["Cs", "4g", 0, 0.3234, 0], ["Rb", "4h", 0, 0.1636, 0.5], ["Ag", "2d", 0, 0.5, 0.5], ["Cl", "4i", 0.2678, 0, 0.7314], ["Cl", "8j", 0.2828, 0.1492, 0.291]], "relaxed_in": "r²SCAN+rVV10", "starting_structure": "a calculated one from the Alexandria database"}, "values": {"refractive_index_at_long_wavelengths": 1.63, "electronic_permittivity": 2.65, "refractive_index_at_589_nm": 1.65, "birefringence_at_long_wavelengths": 0.007, "birefringence_at_589_nm": 0.008, "abbe_number": 46, "onset_of_direct_absorption_at_1_per_μm_eV": 5.91, "onset_above_band_gap_eV": 1.21, "onset_of_direct_absorption_at_10_per_μm_eV": 6.49, "direct_absorption_at_589_nm_per_μm": 0, "efficiency_of_an_ideal_solar_cell_0.5_μm_thick_by_direct_absorption_percent": 0.0}, "ground_state": {"method": "r²SCAN+rVV10", "program": "dft", "energy_above_hull_meV_per_atom": 73, "magnetic_order": "none"}, "notes_on_the_results": {"notes": ["Every transition is moved up by 1.07 eV, which makes the least direct gap 4.70 eV, as in HSE06. That is also its band gap.", "The transition across r²SCAN+rVV10's least direct gap, at Γ, is forbidden or nearly so: its Kane energy 2|p|²/m is under 0.01 eV. The first transition at that point whose mean Kane energy is 1 eV or more lies 1.26 eV higher.", "Direct absorption that is under 1 per μm, but can still matter in a thick piece, begins at the least direct gap of 4.70 eV.", "Some polarisation reaches 1 per μm at 5.75 eV, and at 5.97 eV all of them do, a spread of 0.22 eV. The first polarisation lies at 17° from c and the last along b, 90° apart.", "Up to 12 eV, the mean ε₂, smoothed by 0.1 eV, has peaks of 2.0 at 7.1 eV, 1.9 at 7.8 eV, 2.5 at 9.2 eV and 3.2 at 10.8 eV.", "The remaining notes are on the crystal's structure and ground state.", "The crystal's relaxation moved far from the starting structure."]}, "run_times": {"this_property": ["HSE06 single point with band energies (12 atoms, 18 k-points, bands at 4 k-points): 25 s on 16 vCPUs (Intel Xeon).", "r²SCAN+rVV10 single point with independent-particle optics (12 atoms, 36 k-points, 124 bands, k·p interpolation between the k-points): 74 s on 4 vCPUs (Intel Xeon).", "r²SCAN+rVV10 single point with independent-particle optics (12 atoms, 36 k-points, 1 k-point for the optics, 34 empty bands): 42 s on 4 vCPUs (Intel Xeon).", "Together these used 14 vCPU-minutes."]}}